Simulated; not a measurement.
{"formula": "Pd14CuIn", "space_group": "Amm2", "property": "orbital make-up of the electronic states", "method": {"name": "r²SCAN, with Löwdin's projections of the states", "program": "our DFT code", "known_error": "In our tests on 61 crystals, our DFT code and VASP agreed within 0.05 eV on a centre and 1 point on a share nine times in ten, but another choice of orbitals often changes a share by 10 to 60% of itself, and typically moves a centre by 0.1 eV, or by 0.3 for an early metal's d and 0.7 for a metal's p."}, "notes": ["Our DFT code projects the states on free atoms' orbitals, made orthogonal by Löwdin's method, and our own script averages over energy, so counts and shares are approximate.", "A shell's centre is the mean energy of the middle 80% of its filled states, over all its element's atoms, and its marks are the means around their 10% and 90% points. Its count includes its share of the bonds, so a formally empty shell has one too.", "Energies are from the Fermi level, and states are counted down to −12 eV, or −17 for In 5s and In 5p. A shell may have gaps between its marks, so its centre is a mean and needn't be a level. Weight in a distant band can pull a mark far out, and the centre too.", "Densities of states are of both spins, and are converged to about 5%, except beside narrow peaks and in dips. Those at the Fermi level are averaged over about 0.1 eV, so beside a steep edge they take in its tail.", "The rest of the states lies in shells that aren't named, such as most elements' outer s, or in no orbital, as between the atoms. Most metals' empty p shells aren't projected on, so their neighbours' counts and shares take in part of that weight.", "These states are calculated without spin–orbit coupling, which would split In 5p."], "caution": "The crystal's structure or ground state is in some doubt; see the notes after the results.", "values": {"filled_shells": {"Pd 4d": {"electrons_per_atom": 9.3, "centre_eV": -2.52, "lower_mark_eV": -4.5, "upper_mark_eV": -0.5}, "Cu 3d": {"electrons_per_atom": 9.8, "centre_eV": -2.11, "lower_mark_eV": -3.5, "upper_mark_eV": -0.9}, "In 5s": {"electrons_per_atom": 1.1, "centre_eV": -6.56, "lower_mark_eV": -7.9, "upper_mark_eV": -1.6}, "In 5p": {"electrons_per_atom": 2.0, "centre_eV": -3.83, "lower_mark_eV": -5.5, "upper_mark_eV": -1.3}}, "states_at_the_fermi_level_per_eV_per_atom": 1.08, "mean_states_per_eV_per_atom_in_ranges_from_the_fermi_level": {"−1.5 to 0 eV": 1.74, "−0.3 to 0 eV": 1.54, "0 to 0.3 eV": 0.88, "0 to 1.5 eV": 0.4}, "shares_at_the_fermi_level_percent": {"Pd 4d": 92, "In 5p": 1, "Cu 3d": 1, "In 5s": 1, "the rest": 6}, "states_at_the_fermi_level_per_eV_per_atom_of_its_element": {"Pd 4d": 1.13, "Cu 3d": 0.15, "In 5s": 0.098, "In 5p": 0.19}}, "structure": {"cell": {"a": 9.075, "b": 5.555, "c": 9.54}, "sites": [["Pd", "2a", 0, 0, 0], ["Pd", "2a", 0, 0, 0.5004], ["Pd", "4c", 0.2484, 0, 0.1676], ["Pd", "4c", 0.2526, 0, 0.669], ["Pd", "4d", 0, 0.249, 0.7505], ["Pd", "4e", 0.5, 0.25, 0.0874], ["Pd", "8f", 0.2534, 0.2474, 0.9173], ["Cu", "2b", 0.5, 0, 0.8362], ["In", "2b", 0.5, 0, 0.3362]], "relaxed_in": "r²SCAN", "starting_structure": "a calculated one from the Alexandria database"}, "ground_state": {"method": "r²SCAN", "program": "our DFT code", "energy_above_hull_meV_per_atom": 31, "magnetic_order": "ferromagnetic", "kind_of_order_is_decided_in_this_method": false}, "notes_on_the_results": {"notes": ["Within 1.5 eV of the Fermi level the density of states, per eV and atom and averaged over about 0.1 eV, is highest (1.96) at −0.35 eV. Within 1.5 eV of the Fermi level it is lowest (0.25) at the upper end of that range.", "The remaining notes are on the crystal's structure and ground state.", "The magnetic order is undecided, since the lowest states are too close to rank with confidence. DFT often gives a metal weak moments that the real one lacks, so this one's may not be real."]}, "run_times": {"this_property": ["Our DFT code, r²SCAN single point with density of states (16 atoms, 256 k-points, 1,568-point k-mesh for the density of states, spin-polarised): 9.6 min on 16 vCPUs (Intel Xeon)."]}}